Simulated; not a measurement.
{"formula": "Tl4Se2S", "space_group": "Cmcm", "property": "relaxed structure and formation energy", "method": {"name": "r²SCAN+rVV10", "program": "our DFT code"}, "notes": ["A learned potential took the relaxation's first steps, and DFT finished it. No distortion of lower symmetry was looked for, except any that an order of spins or orbitals brings, so the crystal may be unstable against one.", "The values with spin–orbit coupling rest on a further run, with no atom moved. All the others leave it out. In our tests on six compounds, our DFT code and VASP differed by 0.01 eV per atom on average in the coupling's effect on the formation energy.", "The hull is built from a list of measured and predicted phases of these elements, in the same method. Most of those were relaxed by a learned potential and then loosely by DFT, which in a few left the potential's cell as it was.", "Without spin–orbit coupling, which lowers free atoms of Tl, Pb, Bi and Po, the cohesive energy is too high.", "A label such as Tl1 counts that element's sites, in the structure's order.", "The formation energy is relative to hcp Tl, trigonal Se and orthorhombic S₈.", "Our list of phases has no other structure of this formula, so none was compared."], "caution": "Some of these results are doubtful; see the notes after them.", "values": {"formation_energy_eV_per_atom": -0.35, "energy_above_hull_meV_per_atom": 41, "cohesive_energy_eV_per_atom": 2.91, "band_gap_eV": 0.0, "states_at_fermi_level_per_eV_per_atom": 0.05, "unenhanced_sommerfeld_coefficient_mJ_per_K2_per_mol_of_atoms": 0.11, "density_g_per_cm3": 7.93, "volume_Å3_per_atom": 30.14, "magnetic_order": "none", "formation_energy_with_spin_orbit_eV_per_atom": -0.295, "band_gap_with_spin_orbit_eV": 0.0, "states_at_fermi_level_with_spin_orbit_per_eV_per_atom": 0.04, "dimensions_of_bonding": 3, "is_polar": false, "nearest_neighbours_Å": {"Tl–S": 2.62, "Tl–Se": 2.68}, "neighbours": {"Tl1": "4 Se at 3.26 Å [TlSe₄ square, angles 82 to 98°]", "Tl2": "2 S at 2.62 Å and 2 Se at 2.68 Å [TlS₂Se₂ tetrahedron]", "Tl3": "3 Se (1 at 3.01 and 2 at 3.05 Å) and 1 Tl at 3.28 Å [TlSe₃, with angles of 89 and 91°]", "Se": "6 Tl (1 at 2.68 and 5 at 3.01 to 3.26 Å)", "S": "2 Tl at 2.62 Å (109° apart)"}, "lowest_mixture_of_other_formulas": [{"formula": "TlSe", "space_group": "I4/mcm", "share_of_atoms": 0.571, "formation_energy_eV_per_atom": -0.371, "structure_is_from": "the Materials Project"}, {"formula": "Tl2S", "space_group": "P3", "share_of_atoms": 0.429, "formation_energy_eV_per_atom": -0.418, "structure_is_from": "the Materials Project"}], "energy_above_that_mixture_meV_per_atom": 41}, "structure": {"cell": {"a": 4.262, "b": 14.711, "c": 13.461}, "sites": [["Tl", "4a", 0, 0, 0], ["Tl", "4c", 0, 0.4546, 0.25], ["Tl", "8f", 0, 0.291, 0.6281], ["Se", "8f", 0, 0.3518, 0.0858], ["S", "4c", 0, 0.0577, 0.25]], "relaxed_in": "r²SCAN+rVV10", "before_relaxation": {"source": "a calculated one from the Alexandria database", "space_group": "Cmcm", "cell": {"a": 4.353, "b": 15.061, "c": 13.696}, "sites": [["Tl", "4a", 0, 0, 0], ["Tl", "4c", 0, 0.4571, 0.25], ["Tl", "8f", 0, 0.2851, 0.6262], ["Se", "8f", 0, 0.3551, 0.085], ["S", "4c", 0, 0.0576, 0.25]]}}, "notes_on_the_results": {"notes": ["The states at the Fermi level are averaged over about 0.1 eV. Its bands overlap so little that this average may be what gives it most of them, so they and the Sommerfeld coefficient are only rough.", "Through its 4 Se, Tl1 shares edges with 4 Tl, and corners with 12 Tl (Tl–Se–Tl 82 to 170°). Through its 2 Se and 2 S, Tl2 shares corners with 12 Tl (Tl–Se/S–Tl 85 to 163°). Through its 3 Se, Tl3 shares edges with 3 Tl, and corners with 9 Tl (Tl–Se–Tl 82 to 170°).", "No moments survive from a start with parallel spins.", "It has no gap, as the valence and conduction bands overlap, by at least 0.06 eV.", "With spin–orbit coupling it has no gap, as the valence and conduction bands overlap by at least 0.02 eV. Without it there is none, as they overlap by at least 0.06 eV. The two overlaps come from different k-points, so a change in them needn't all be the coupling's.", "Its bands, in r²SCAN+rVV10, touch or overlap only slightly, and that functional can close a real gap."], "on_the_method": {"known_error": "On compounds with a large volume per atom in our tests, it missed measured formation enthalpies by 0.06 eV per atom and volumes by 1.7% on average. Its competing phases and elements may have used any of our builds. Put on one zero, their energies agreed within 0.13 meV per atom in nine of ten, but about one magnetic run in fifty ended in another state."}}, "run_times": {"relaxation_and_ground_state": ["The learned potential PET-MAD, first guess at the structure, which DFT may not use (14 atoms): 14 s on 4 vCPUs (AMD EPYC).", "Our DFT code, r²SCAN+rVV10 single point, 3 runs (14 atoms): from 17 s (40 k-points, light settings) to 32 s (24 k-points, spin-polarised) on 4 vCPUs (Intel Xeon), summing to 77 s.", "Our DFT code, r²SCAN+rVV10 relaxation, 3 runs (14 atoms): from 20 s (81 k-points, 8 steps) to 29 s (240 k-points, 4 steps) on 16 vCPUs (Intel Xeon), summing to 74 s.", "Our DFT code, r²SCAN+rVV10 single point with band energies, 3 runs (14 atoms, 108 k-points): from 11 s (bands at 30 k-points) to 17 s (bands at 131 k-points) on 16 vCPUs (Intel Xeon), summing to 44 s.", "Our DFT code, r²SCAN+rVV10 single point with density of states (14 atoms, 81 k-points, 648-point k-mesh for the density of states): 35 s on 16 vCPUs (Intel Xeon).", "Our DFT code, r²SCAN+rVV10+SOC single point with density of states (14 atoms, 81 k-points, 648-point k-mesh for the density of states): 6.7 min on 16 vCPUs (Intel Xeon).", "Our DFT code, r²SCAN+rVV10+SOC single point with band energies (14 atoms, 81 k-points, bands at 14 k-points): 59 s on 16 vCPUs (Intel Xeon).", "Together these used 2.8 vCPU-hours."]}}